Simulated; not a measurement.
{"formula": "Ti4CuSnC2", "space_group": "P-6m2", "property": "electric field gradients and quadrupole couplings", "method": {"name": "r²SCAN", "program": "dft", "known_error": "In our tests on 74 crystals, none a known magnet or with a U, 83 quadrupole couplings lay typically 10% from the measured ones, but small ones can be far off, and in four salts with nearly degenerate d orbitals Fe's Mössbauer splittings were mostly 1.6 to 3 times too large."}, "notes": ["The gradients are for atoms at rest. Vzz is the tensor's principal value of largest size. A coupling is the size of eQVzz/h, for the isotope's tabulated quadrupole moment Q (Stone, IAEA, INDC(NDS)-0833, 2021). A site's number counts its element's sites in the structure's order.", "Spin–orbit coupling is left out, which can move the gradients at and beside Sn. In our tests it moved some heavy elements' by next to nothing, and Bi's in Bi₂Se₃ by over half.", "The gradients are those of the magnetic state, whose order, uneven filling of the orbitals or slight distortion can give a site a gradient or an asymmetry that the structure's symmetry forbids. Where it makes a site's atoms differ, the largest is given. An NQR line leaves out the hyperfine field of that order, which would split it."], "caution": "Some of these results are doubtful; see the notes after them.", "structure": {"cell": {"a": 3.099, "c": 13.359}, "sites": [["Ti", "2g", 0, 0, 0.3246], ["Ti", "2h", "1/3", "2/3", 0.1528], ["Cu", "1a", 0, 0, 0], ["Sn", "1d", "1/3", "2/3", 0.5], ["C", "2i", "2/3", "1/3", 0.2399]], "relaxed_in": "r²SCAN", "starting_structure": "a calculated one from the Open Quantum Materials Database"}, "values": {"sites": {"Ti1": {"Vzz_1e21_V_per_m2": 2.39, "asymmetry": 0.0, "isotope": "49Ti", "quadrupole_coupling_size_MHz": 14.2, "highest_NQR_line_MHz": 3.05}, "Ti2": {"Vzz_1e21_V_per_m2": 1.98, "asymmetry": 0.0, "isotope": "49Ti", "quadrupole_coupling_size_MHz": 11.8, "highest_NQR_line_MHz": 2.53}, "Cu": {"Vzz_1e21_V_per_m2": -4.13, "asymmetry": 0.0, "Vzz_axis": "along c", "isotope": "63Cu", "quadrupole_coupling_size_MHz": 22.0, "highest_NQR_line_MHz": 11.0}, "Sn": {"Vzz_1e21_V_per_m2": -28.9, "asymmetry": 0.0}, "C": {"Vzz_1e21_V_per_m2": 0.18, "asymmetry": 0.0}}}, "ground_state": {"method": "r²SCAN", "program": "dft", "energy_above_hull_meV_per_atom": 90, "magnetic_order": "ferromagnetic", "kind_of_order_is_decided_in_this_method": false}, "notes_on_the_results": {"notes": ["By Löwdin's projections, Cu's d orbitals hold 9.69 electrons, and dxy + dx²−y² − (dxz + dyz)/2 − dz² is +0.03, with z along the axis of Vzz. These counts move charge from anions to cations, so they compare only between sites with like neighbours, and to about 0.03 electron. A positive imbalance makes Vzz more positive, but uneven p orbitals, which aren't counted, often outweigh it.", "At Ti1, Ti2, Sn and C, a coarser mesh of k-points may change the gradient by up to a quarter, or by 0.04 × 10²¹ V/m² where it is small.", "The remaining notes are on the crystal's structure and ground state.", "The magnetic order is undecided, since a rougher run with opposed spins, which are slight within the atomic spheres, ended near or below parallel spins and wasn't followed up. DFT often gives a metal weak moments that the real one lacks, so this one's may not be real."]}, "run_times": {"this_property": ["r²SCAN single point with electric field gradients, 2 runs (8 atoms, spin-polarised): 42 s (2,205 k-points) and 1.9 min (4,056 k-points) on 16 vCPUs (Intel Xeon).", "r²SCAN single point (8 atoms, 1,024 k-points, spin-polarised): 2.3 min on 4 vCPUs (Intel Xeon).", "Together these used 51 vCPU-minutes."]}}